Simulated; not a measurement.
{"fragment": "H", "formula": "H", "covered_by": "H*, 18 in the cell, or 15.4 a nm²", "face": "CoSi(100)", "about": "Part of a network of reactions for the thermal atomic layer deposition of CoSi on itself. The slab was cut from the crystal at rev-vdW-DF2's lattice (a = 4.419 Å), and is 7.5 Å thick, with its lowest 50% of atoms held and Co and Si outermost. In rev-vdW-DF2 it had the lowest surface energy, by only 1 to 3%, of 29 endings of 6 low-index faces that aren't polar, each in its smallest cell, at chemical potentials midway between those of the film's equilibria with its two neighbouring solids. In rev-vdW-DF2's tests of this slab with Cl, CO and an adatom, a finer k-mesh than the energies' moved an energy of adsorption by up to 0.008 eV (0.5%), a wider cell (where the site was the same) by 0.005 eV (0.3%), and more held layers by 0.01 eV (0.7%), where the percentages are of those energies' mean size. The clean slab has no moment in rev-vdW-DF2, but r²SCAN+rVV10 has a magnetic state that is 20 meV an atom lower, which isn't used.", "method": "Plane-wave PAW DFT in our DFT code. rev-vdW-DF2 made the structures and vibrations, from starts that learned potentials proposed, and r²SCAN+rVV10, optB88-vdW and RPBE are single points on those structures. optB88-vdW is close kin to rev-vdW-DF2, so their agreement shows little. RPBE has no dispersion, so it binds large fragments too weakly, to the slab and to each other. A star marks what is adsorbed. Energies are electronic, with no zero-point energy unless they say so. PET-MAD ran with D3 dispersion. The slab is Co48Si48, with its lowest 48 atoms held, in a cell of 1.17 nm² by 22.5 Å, with a dipole correction. Its k-mesh is 2×2 shifted for structures and 3×3 for energies, which are extrapolated from a Gaussian smearing of 0.2 eV. Each energy had a search for lower electronic states. rev-vdW-DF2's also tested for a magnet, and the other methods have spin only where it found one. In a bond or a structure the slab's atoms are marked (s) and the layer's (l), and z is from the slab's highest atom under the layer alone. Atoms count as bonded within 1.22 times the sum of their covalent radii plus 0.1 Å, and hollows of different stacking aren't told apart. Wavenumbers are with the slab held still, so by the reduced mass the stretch of a bond to one of its atoms is too low, by up to about half where that atom is much the lighter. The layer is held still too, so the stretch of a heavy atom's bond to one of its light atoms can be several times too low. The layer's copies are spectators, and whatever the equation names is added to them. Every structure has that same count, which stay whole on the slab but are arranged anew, and its energy is taken against the layer alone, as its own search arranged it, which needn't be the lowest way. What is added can squeeze the spectators into the rest of a small cell, which can cost more than on a wide face at this coverage. Only a metal atom that is added, bare or in a complex, may bond to spectators, and not if one of its ligands is their like. Any other bond to one counts as another species, and so as another step. Whether such a layer would form, or last at a process's temperature, isn't tested here.", "the_layer_alone_in_rev-vdW-DF2": {"copies_by_their_bonds": {"H to 1 Co and 1 Si": 16, "H to 1 Co": 2}}, "known_errors": ["Against 9 binding energies of H, O and small molecules on Ru, Rh and Ir, derived from measurements, the mean absolute error was 0.33 eV (29% of the mean size) in rev-vdW-DF2, 0.49 (43%) in r²SCAN+rVV10, 0.33 (29%) in optB88-vdW and 0.29 (25%) in RPBE. In rev-vdW-DF2, all of them were too strong. RPBE's error is mostly that of NH₃ and two alkanes, which it binds too weakly or not at all. In rev-vdW-DF2, 7 differences between them of over 0.2 eV (0.61 on average) were 25% off, and 100% had the right sign. So rev-vdW-DF2 missed our pass mark (0.2 eV and 25%, with differences under 50% off and 85% right in sign). Trends between faces are barely tested. No measured case had a halogen, a precursor or a large ligand, or was on Mo or a compound.", "That check is of clean faces. Among spectators only two values were checked, water's binding among O on Ru and CO's barrier to burning among O on Rh (with 0.44 of a layer, against the measured 0.5), and the mean absolute error was 0.18 eV (20% of the mean size) in rev-vdW-DF2, 0.33 (37%) in r²SCAN+rVV10, 0.18 (21%) in optB88-vdW and 0.27 (30%) in RPBE. These are too few for a pass.", "A lower arrangement may exist. A fragment that is no step's reactant has seldom had such a start.", "Of 161 random states and tops on covered faces, a search twice as long from another seed found one lower by over 0.1 eV for 29 (18%), by 1.12 eV at most, and only a higher one for 25. It found one for 1 of the 2 that had none.", "In 14 random cases with no spin in the narrower cells, VASP's r²SCAN+rVV10 gave the saddles' heights over their two ends within 0.008 eV of this program's on average (1.0% of their mean size), and 0.04 eV at worst."], "search": "The learned potential PET-MAD relaxed 68 starts, and then 32 changes to the lowest. Some were set aside, as it bonded to a spectator (10 starts); two spectators came within bonding distance (8 starts); a spectator rose out of contact with the slab (5 starts). Another learned potential relaxed the lowest again. DFT relaxed 5 of the proposed structures.", "reaction": "0.5 H2(g) → H*", "its_energy_eV": {"covered": {"rev-vdW-DF2": 0.03, "r²SCAN+rVV10": -0.05, "optB88-vdW": 0.11, "RPBE": 0.2, "range": "0.25 eV, of values near zero (0.16 eV without RPBE)", "signs": "differ"}, "clean": {"rev-vdW-DF2": -0.22, "r²SCAN+rVV10": -0.29, "optB88-vdW": -0.19, "RPBE": -0.12}}, "rise_from_the_clean_face_eV": {"rev-vdW-DF2": 0.25, "r²SCAN+rVV10": 0.24, "optB88-vdW": 0.3, "RPBE": 0.31, "range": "0.07 eV, 25% of their mean size (0.06 eV without RPBE)", "signs": "agree"}, "in_rev-vdW-DF2": {"bonded": "H to 2 Co and 1 Si", "bonded_on_the_clean_face": "H to 1 Co and 1 Si", "bonds_to_the_slab_Å": {"H1–Co(s)": [1.7, 1.71], "H1–Si(s)": [1.9]}, "bader_charge_e": -0.28, "work_function_eV": {"the_layer_alone": 4.63, "with_it": 4.63}, "wavenumbers_cm-1": "597 934 1190", "to_the_nearest_spectators_Å": ["H1–H(l) 2.13", "H1–H(l) 2.53", "H1–H(l) 2.61"], "structure_Å": "H1 0.00 0.00 0.34; Co(s) 0.83 -0.75 -0.96; Si(s) -0.12 1.43 -0.90; Co(s) -1.63 -0.25 -0.06; H(l) -1.43 -1.39 1.06; H(l) -2.37 0.32 1.16; H(l) 1.79 1.75 1.07"}, "run_times": ["a search for a fragment's layers with the learned potential PET-MAD (124 atoms): 2,853 s on 16 vCPUs (AMD EPYC).", "anneals by molecular dynamics, and relaxations with a learned potential, and not DFT (114 atoms): 165 s on one shared H100.", "relaxations with a learned potential, and not DFT, 2 runs (114 to 115 atoms): 1 to 2 s each on one shared H100.", "rev-vdW-DF2 relaxation of a slab in our DFT code, 9 runs (114 to 115 atoms): 73 to 258 s each on 16 vCPUs (AMD EPYC, Intel Xeon).", "rev-vdW-DF2 single point on a slab in our DFT code, with a search for lower electronic states, 4 runs (114 to 115 atoms): 23 to 499 s each on 16 vCPUs (AMD EPYC, Intel Xeon).", "a search for a fragment's poses with the learned potential PET-MAD (97 atoms): 80 s on 16 vCPUs (AMD EPYC).", "a search for a fragment's poses among spectators with the learned potential PET-MAD (115 atoms): 343 s on 16 vCPUs (Intel Xeon).", "r²SCAN+rVV10 single point on a slab in our DFT code, with a search for lower electronic states, 2 runs (114 to 115 atoms): 185 to 413 s each on 16 vCPUs (AMD EPYC, Intel Xeon).", "optB88-vdW single point on a slab in our DFT code, with a search for lower electronic states, 2 runs (114 to 115 atoms): 43 to 79 s each on 16 vCPUs (AMD EPYC).", "RPBE single point on a slab in our DFT code, with a search for lower electronic states, 2 runs (114 to 115 atoms): 50 to 161 s each on 16 vCPUs (AMD EPYC, Intel Xeon).", "rev-vdW-DF2 force constants of an adsorbate by finite differences in our DFT code (115 atoms): 156 s on 16 vCPUs (Intel Xeon)."]}